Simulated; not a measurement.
{"material": "amorphous B₂Ti₂O₇ on 4H-SiC", "family": "amorphous insulators on GaN and silicon carbide", "design": {"channel": "4H-SiC", "host": "B", "guest": "Ti", "share": 0.5, "nitrogen": 0}, "what": "one cell of amorphous B₂Ti₂O₇", "formula": "Ti20B20O70", "method": "Quenched from the melt with the learned potential PET-MAD, which also gave the vibrations, and relaxed with its cell in r²SCAN (our DFT code). The gap with vibrations is from one snapshot, so its difference from the gap at rest is noisy. A gap is at Γ. It passes over one filled level for every 20 anions, and up to as many empty ones that are spread over fewer than ten atoms. The optical permittivity is from r²SCAN in VASP.", "check_against_measurements": {"summary": "Barriers for holes were compared with 18 photoemission values from three groups, mostly of simple oxides on GaN. A change of insulator within one group's values was 0.63 eV off, against 1.03 eV for predicting no change, but among the metal oxides alone it was hardly better than predicting no change. Barriers for electrons failed the same check (1.6 eV off, no better than no change), and oxynitrides, the interface's own dipole and the other properties are unchecked.", "properties": {"barrier for holes": {"bar": "missed, with an error in a change of 0.63 eV, where 0.5 was allowed and predicting no change gives 1.03", "least_change_taken_as_resolved": "0.65 eV"}}, "failed": {"barrier for electrons": "an error in a change of 1.63 eV, against a bar of 0.50 and 1.60 for predicting no change"}}, "known_limit": "Against 12 measured cases on GaN and SiC, ten of this method's conduction edges were within about 0.8 eV, as often high as low. MgO's was about 3 eV too low, and that of an oxide of Al and Ti 1.5 eV too high. So a change in the barrier for electrons between insulators was no better than predicting none.", "caveats": ["By our own rule, a cell is partly crystallised if its cations' strongest Bragg peak is over half a perfect crystal's. Glassy ones have 0.15 to 0.4 of it, and some lie between.", "The hybrid's gaps of these glasses can miss those of real films by about 2 eV either way. Silica's is 9.9 eV against a measured 8.9 (Afanas'ev and Stesmans, 2000), and MgO's barriers on GaN are 2.3 eV for holes and 0.1 for electrons, against a measured 1.2 and 2.8 (Supardan and colleagues, 2019)."], "quench_ps": 13.8, "partly_crystallised": false, "density_g_cm3": 2.234, "optical_permittivity_zz": 2.855, "gap_ev": {"r2scan": 3.73, "hse06": 4.983, "dielectric_dependent_pbe0": 6.767, "dielectric_dependent_pbe0_with_vibrations": 6.753}, "cations": {"B": {"anions_around": 3.0, "median_bond_angstrom": 1.366}, "Ti": {"anions_around": 4.8, "median_bond_angstrom": 1.845}}, "largest_force_left_ev_angstrom": 0.054, "structure_from_learned_potential": {"lattice_angstrom": [[11.945, 0.0, 0.0], [0.0, 11.945, 0.0], [0.0, 0.0, 11.945]], "sites_fractional": [["O", 0.9553, 0.858, 0.5349], ["Ti", 0.2812, 0.8013, 0.9643], ["O", 0.4287, 0.2346, 0.7452], ["O", 0.5974, 0.9388, 0.1263], ["O", 0.5326, 0.3819, 0.6003], ["Ti", 0.2942, 0.2223, 0.679], ["Ti", 0.8197, 0.9827, 0.2337], ["Ti", 0.5689, 0.8649, 0.9974], ["Ti", 0.6391, 0.077, 0.8618], ["O", 0.6878, 0.571, 0.6072], ["B", 0.1444, 0.3158, 0.902], ["O", 0.3415, 0.8497, 0.2975], ["O", 0.7798, 0.8415, 0.2261], ["O", 0.5736, 0.5225, 0.7948], ["O", 0.0775, 0.5851, 0.0048], ["O", 0.5659, 0.1074, 0.5235], ["B", 0.9233, 0.0781, 0.7006], ["O", 0.0252, 0.0859, 0.4829], ["O", 0.6938, 0.6228, 0.2466], ["O", 0.6492, 0.1612, 0.7253], ["B", 0.6768, 0.4982, 0.8392], ["B", 0.46, 0.856, 0.3163], ["B", 0.7339, 0.1699, 0.6446], ["O", 0.6948, 0.4733, 0.9488], ["O", 0.6775, 0.4262, 0.1391], ["O", 0.9348, 0.691, 0.0901], ["O", 0.6988, 0.0559, 0.2974], ["B", 0.4561, 0.4544, 0.344], ["O", 0.1972, 0.8568, 0.084], ["O", 0.0844, 0.0356, 0.8737], ["Ti", 0.5256, 0.2339, 0.6239], ["B", 0.0768, 0.1343, 0.8208], ["O", 0.4201, 0.855, 0.9707], ["O", 0.8552, 0.1681, 0.4052], ["O", 0.1686, 0.9278, 0.5659], ["Ti", 0.0626, 0.9368, 0.4589], ["O", 0.9341, 0.9935, 0.3429], ["B", 0.8183, 0.1461, 0.0313], ["O", 0.2008, 0.534, 0.5776], ["O", 0.2041, 0.4088, 0.8739], ["B", 0.7753, 0.5163, 0.6587], ["O", 0.2938, 0.6518, 0.9456], ["O", 0.5143, 0.4664, 0.0353], ["O", 0.2758, 0.4633, 0.0926], ["Ti", 0.962, 0.3425, 0.0936], ["B", 0.9705, 0.864, 0.6466], ["B", 0.1563, 0.439, 0.6226], ["B", 0.936, 0.0897, 0.411], ["O", 0.7598, 0.119, 0.936], ["O", 0.9558, 0.9661, 0.7088], ["O", 0.3946, 0.0389, 0.1674], ["Ti", 0.4278, 0.078, 0.4524], ["O", 0.5243, 0.771, 0.2858], ["B", 0.6289, 0.4576, 0.041], ["Ti", 0.3162, 0.5938, 0.5025], ["O", 0.9918, 0.8144, 0.9444], ["O", 0.8242, 0.1002, 0.6512], ["O", 0.2224, 0.348, 0.6396], ["O", 0.156, 0.2212, 0.8333], ["O", 0.3601, 0.9785, 0.5501], ["O", 0.9877, 0.1578, 0.7496], ["O", 0.7101, 0.2403, 0.56], ["O", 0.5255, 0.1684, 0.3353], ["Ti", 0.5414, 0.0665, 0.2153], ["B", 0.1096, 0.9213, 0.1258], ["O", 0.636, 0.9275, 0.8709], ["O", 0.9251, 0.4905, 0.0862], ["O", 0.9703, 0.3594, 0.4864], ["O", 0.0451, 0.4397, 0.6513], ["O", 0.8415, 0.0651, 0.1081], ["Ti", 0.5482, 0.5262, 0.6435], ["O", 0.5135, 0.1205, 0.9303], ["B", 0.9582, 0.4255, 0.5785], ["Ti", 0.6731, 0.1753, 0.4043], ["O", 0.2076, 0.8462, 0.8405], ["O", 0.4944, 0.9571, 0.3544], ["Ti", 0.2126, 0.5276, 0.9731], ["O", 0.8345, 0.4713, 0.3358], ["O", 0.5617, 0.4827, 0.3732], ["O", 0.3832, 0.2061, 0.5466], ["O", 0.7126, 0.3055, 0.3409], ["Ti", 0.8831, 0.3318, 0.3636], ["O", 0.3651, 0.4953, 0.4015], ["O", 0.4319, 0.6142, 0.5976], ["B", 0.9763, 0.7914, 0.0549], ["O", 0.135, 0.022, 0.1717], ["Ti", 0.6907, 0.4721, 0.284], ["O", 0.1605, 0.8748, 0.3462], ["O", 0.6243, 0.7348, 0.0476], ["O", 0.5685, 0.1746, 0.1107], ["O", 0.972, 0.3077, 0.2403], ["O", 0.4041, 0.2542, 0.0313], ["Ti", 0.2712, 0.0007, 0.2449], ["B", 0.2528, 0.8084, 0.3641], ["Ti", 0.4067, 0.3881, 0.1074], ["B", 0.4924, 0.1834, 0.0245], ["O", 0.0154, 0.7879, 0.7148], ["B", 0.2571, 0.9948, 0.597], ["O", 0.0778, 0.3137, 0.9951], ["O", 0.436, 0.3856, 0.254], ["O", 0.2915, 0.0863, 0.3614], ["O", 0.8529, 0.2534, 0.0412], ["O", 0.7713, 0.4926, 0.7717], ["Ti", 0.6546, 0.7539, 0.199], ["B", 0.9766, 0.5878, 0.0597], ["O", 0.2632, 0.7201, 0.43], ["O", 0.8597, 0.4809, 0.5936], ["Ti", 0.0625, 0.8842, 0.831], ["O", 0.003, 0.8761, 0.1304], ["O", 0.2359, 0.0798, 0.6701]]}, "structure_after_r2scan": {"lattice_angstrom": [[11.743, 0.11, 0.402], [0.11, 11.867, -0.043], [0.402, -0.043, 12.249]], "sites_fractional": [["O", 0.9391, 0.8761, 0.5574], ["Ti", 0.2769, 0.8015, 0.9593], ["O", 0.4288, 0.219, 0.7415], ["O", 0.5898, 0.9326, 0.12], ["O", 0.5266, 0.3769, 0.6043], ["Ti", 0.292, 0.2208, 0.6831], ["Ti", 0.8326, 0.9751, 0.2193], ["Ti", 0.5643, 0.8683, 0.9906], ["Ti", 0.6507, 0.0851, 0.8571], ["O", 0.6751, 0.5642, 0.6213], ["B", 0.168, 0.3155, 0.9073], ["O", 0.3385, 0.8502, 0.3019], ["O", 0.777, 0.8404, 0.2038], ["O", 0.5608, 0.4977, 0.8073], ["O", 0.0792, 0.5862, 0.9882], ["O", 0.5706, 0.1004, 0.5131], ["B", 0.9327, 0.1038, 0.7092], ["O", 0.0268, 0.0853, 0.459], ["O", 0.6964, 0.618, 0.2175], ["O", 0.6571, 0.1546, 0.7157], ["B", 0.6675, 0.4707, 0.8394], ["B", 0.4602, 0.8532, 0.3116], ["B", 0.7437, 0.1796, 0.6358], ["O", 0.6917, 0.447, 0.9444], ["O", 0.6855, 0.41, 0.1337], ["O", 0.9422, 0.6917, 0.0966], ["O", 0.7044, 0.054, 0.2829], ["B", 0.4534, 0.4606, 0.3516], ["O", 0.1891, 0.843, 0.0845], ["O", 0.0777, 0.0464, 0.8854], ["Ti", 0.5288, 0.2253, 0.6181], ["B", 0.0831, 0.1423, 0.8292], ["O", 0.4132, 0.8647, 0.966], ["O", 0.8535, 0.165, 0.393], ["O", 0.1595, 0.9346, 0.5653], ["Ti", 0.054, 0.9324, 0.4658], ["O", 0.9242, 0.9805, 0.3428], ["B", 0.8301, 0.1397, 0.0183], ["O", 0.1854, 0.5372, 0.5876], ["O", 0.2347, 0.4044, 0.8784], ["B", 0.7635, 0.4987, 0.6566], ["O", 0.3052, 0.6525, 0.9375], ["O", 0.52, 0.4824, 0.0571], ["O", 0.2712, 0.4797, 0.0974], ["Ti", 0.9652, 0.3409, 0.0864], ["B", 0.9584, 0.884, 0.6645], ["B", 0.1477, 0.4344, 0.6234], ["B", 0.9338, 0.0826, 0.3976], ["O", 0.7767, 0.1152, 0.9237], ["O", 0.9474, 0.9884, 0.7249], ["O", 0.3959, 0.0454, 0.1721], ["Ti", 0.428, 0.0775, 0.4508], ["O", 0.5238, 0.7658, 0.2752], ["B", 0.6335, 0.4484, 0.0448], ["Ti", 0.312, 0.5977, 0.5238], ["O", 0.9711, 0.8313, 0.9587], ["O", 0.8524, 0.1431, 0.6446], ["O", 0.224, 0.3526, 0.6482], ["O", 0.1723, 0.2211, 0.8381], ["O", 0.3572, 0.9763, 0.5468], ["O", 0.0022, 0.1753, 0.7585], ["O", 0.7061, 0.2393, 0.5516], ["O", 0.5247, 0.166, 0.3337], ["Ti", 0.5478, 0.0655, 0.2132], ["B", 0.1091, 0.9143, 0.1376], ["O", 0.6364, 0.9366, 0.8696], ["O", 0.928, 0.4915, 0.0829], ["O", 0.9709, 0.3572, 0.4672], ["O", 0.0327, 0.4196, 0.6374], ["O", 0.8459, 0.059, 0.0943], ["Ti", 0.5341, 0.5165, 0.662], ["O", 0.5285, 0.1453, 0.9317], ["B", 0.9514, 0.4145, 0.5638], ["Ti", 0.6762, 0.1714, 0.3945], ["O", 0.1953, 0.8476, 0.8471], ["O", 0.4964, 0.9535, 0.3474], ["Ti", 0.2222, 0.5294, 0.9712], ["O", 0.834, 0.4723, 0.3259], ["O", 0.5628, 0.4877, 0.3635], ["O", 0.3849, 0.2036, 0.5485], ["O", 0.7118, 0.305, 0.3356], ["Ti", 0.8817, 0.3311, 0.3537], ["O", 0.3684, 0.4964, 0.4269], ["O", 0.4175, 0.61, 0.624], ["B", 0.9695, 0.7974, 0.0642], ["O", 0.1388, 0.0112, 0.186], ["Ti", 0.6935, 0.473, 0.2708], ["O", 0.1498, 0.8556, 0.3579], ["O", 0.6226, 0.7355, 0.0316], ["O", 0.579, 0.1723, 0.1112], ["O", 0.971, 0.3019, 0.2272], ["O", 0.4148, 0.2681, 0.05], ["Ti", 0.2756, 0.0037, 0.2548], ["B", 0.2521, 0.804, 0.374], ["Ti", 0.404, 0.4044, 0.1201], ["B", 0.5051, 0.1958, 0.032], ["O", 0.0003, 0.8055, 0.7298], ["B", 0.2507, 0.9965, 0.595], ["O", 0.0982, 0.3185, 0.001], ["O", 0.4213, 0.3991, 0.2638], ["O", 0.2898, 0.0873, 0.3705], ["O", 0.8681, 0.2465, 0.0275], ["O", 0.76, 0.4614, 0.7631], ["Ti", 0.6527, 0.7524, 0.1777], ["B", 0.9809, 0.5888, 0.0552], ["O", 0.2766, 0.7256, 0.4459], ["O", 0.8481, 0.4679, 0.5826], ["Ti", 0.0493, 0.8957, 0.8442], ["O", 0.9958, 0.8802, 0.142], ["O", 0.2286, 0.0806, 0.6707]]}, "run_times": ["r²SCAN and HSE06 on the channel's crystal in our DFT code (8 atoms): 8 s on 16 vCPUs (Intel Xeon).", "melt, quench and vibrations of the glass with PET-MAD, 6 runs (110 atoms): 1,914 to 2,860 s each on 4 vCPUs (AMD EPYC).", "r²SCAN relaxation of the glass in our DFT code, 6 runs (110 atoms): 242 to 987 s each on 16 vCPUs (AMD EPYC, Intel Xeon).", "levels of the glass in our DFT code, once with HSE06 and twice with dielectric-dependent PBE0, 6 runs (110 atoms): 272 to 730 s each on 16 vCPUs (AMD EPYC, Intel Xeon).", "melt and quench of the insulator on the channel with PET-MAD, 10 runs (290 atoms): 755 to 3,116 s each on 16 vCPUs (AMD EPYC, Intel Xeon).", "r²SCAN relaxation of the stack in our DFT code, 10 runs (386 atoms): 198 to 792 s each on 16 vCPUs (Intel Xeon)."]}